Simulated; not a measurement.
{"formula": "LaPdPtAl", "space_group": "R3m", "property": "plasma frequency and Fermi velocity", "method": {"name": "r²SCAN", "program": "The DFT code and BoltzTraP2 26.3.1", "known_error": "In our tests on 28 metals, its plasma frequencies missed the measured ones by 13% in the median and were mostly too high, most of all in the magnets Fe and FeSn, at 1.7 and 2.6 times the measured."}, "notes": ["BoltzTraP2 interpolated the bands from 1744 irreducible k-points. The sums over the Fermi surface are at 300 K, without spin–orbit coupling. The plasma frequency is Drude's, unscreened. All electrons are taken to have one mean free path λ, which isn't calculated. Correlations that make electrons heavier are left out."], "structure": {"cell": {"a": 4.352, "c": 15.267}, "sites": [["La", "3a", 0, 0, 0], ["Pd", "3a", 0, 0, 0.2085], ["Pt", "3a", 0, 0, 0.7911], ["Al", "3a", 0, 0, 0.4941]], "relaxed_in": "r²SCAN", "starting_structure": "a calculated one from the Alexandria database"}, "values": {"plasma_frequency_eV": 5.06, "rms_fermi_velocity_1e5_m_per_s": 6.03, "resistivity_times_mean_free_path_1e-16_ohm_m2": 12.7, "lowest_plasma_frequency_eV": 3.99, "highest_plasma_frequency_eV": 5.52, "resistivity_times_mean_free_path_along_best_axis_1e-16_ohm_m2": 11.3, "resistivity_times_mean_free_path_along_worst_axis_1e-16_ohm_m2": 16.8}, "ground_state": {"method": "r²SCAN", "program": "dft", "energy_above_hull_meV_per_atom": 31, "magnetic_order": "none"}, "notes_on_the_results": {"notes": ["The plasma frequency is 5.52 eV in the ab plane and 3.99 along c, with a root mean square of 5.06. On their own k-mesh, these sums have 0.56 states per eV and atom at the Fermi level.", "The resistivity times λ is 11.3 × 10⁻¹⁶ Ω m² in the ab plane and 16.8 along c, with a harmonic mean of 12.7."]}, "run_times": {"this_property": ["r²SCAN single point with band energies, 6 runs (4 atoms, 675 k-points): from 11 s (bands at 101 k-points) to 31 s (bands at 638 k-points) on 4 vCPUs (AMD EPYC), summing to 2.4 min.", "r²SCAN single point with band energies (4 atoms, 675 k-points, bands at 1,744 k-points): 20 s on 16 vCPUs (AMD EPYC).", "BoltzTraP2, band interpolation and Boltzmann transport, 4 runs (4 atoms, 3 bands): from 9 s (638 irreducible k-points) to 19 s (1,744 irreducible k-points) on 4 vCPUs (Intel Xeon), summing to 48 s.", "Together these used 18 vCPU-minutes."]}}